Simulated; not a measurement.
{"step": "CH3C(C)NH2* → CH2C(C)NH2* + H*", "face": "Co(0001)", "about": "Part of a network of reactions for the thermal atomic layer deposition of Co on itself. The slab was cut from the crystal at rev-vdW-DF2's lattice (a = 2.478, c = 4.003 Å), and is 6.0 Å thick, with its lowest 50% of atoms held. It's a magnet in rev-vdW-DF2, with up to 1.7 μB on an atom, and the learned potentials that proposed its structures take no spin. In rev-vdW-DF2's tests of this slab with Cl, CO and an adatom, a finer k-mesh than the energies' moved an energy of adsorption by up to 0.02 eV (1.2%), a wider cell (where the site was the same) by 0.01 eV (0.7%), and more held layers by 0.02 eV (0.9%), where the percentages are of those energies' mean size. r²SCAN+rVV10 makes the clean slab a stronger magnet than rev-vdW-DF2 does (1.80 μB an atom against 1.67), and can stand apart on it: counted from CH₄ and H₂, it puts a C atom 0.67 eV higher, against at most 0.13 on the pure metals without spin.", "method": "Plane-wave PAW DFT in our DFT code. rev-vdW-DF2 made the structures and vibrations, from starts that learned potentials proposed, and r²SCAN+rVV10, optB88-vdW and RPBE are single points on those structures. optB88-vdW is close kin to rev-vdW-DF2, so their agreement shows little, and RPBE has no dispersion, so it binds large fragments too weakly. A star marks what is adsorbed. Each fragment is alone in its cell on a clean face, where a film that grows is crowded and rough. Energies are electronic, with no zero-point energy unless they say so. The slab is Co64, with its lowest 32 atoms held, in a cell of 0.85 nm² by 22.5 Å, with a dipole correction. Its k-mesh is 2×2 shifted for structures and 3×3 shifted for energies, which are extrapolated from a Gaussian smearing of 0.2 eV. Each energy had a search for lower electronic states. rev-vdW-DF2's also tested for a magnet, and the other methods have spin only where it found one. Wavenumbers are with the slab held still, so by the reduced mass the stretch of a bond to one of its atoms is too low, by up to about half where that atom is much the lighter. Reactants and products are each at their lowest found, and apart, from runs that aren't among those timed here. Atoms count as bonded within 1.22 times the sum of their covalent radii plus 0.1 Å, and hollows of different stacking aren't told apart.", "search": "The learned potential PET-MAD began 18 scans and 40 guesses with the bonds half made, and refined the lowest, which it also tried at 24 other places. Another learned potential climbed from 32 copies of the lowest tops. DFT tried 4 of the lowest paths, and a lower one may exist. Moves between sites and conformers are taken to be faster than the step. One calculator jumped between all these structures, which is the likely cause of any warning on its trajectory's energy.", "known_errors": ["Against 15 barriers of small molecules on Ru, Rh, Ir and NiAl, derived from measurements (three are those of functionals that match molecular beams, one of them RPBE), the mean absolute error was 0.41 eV (46% of the mean size) in rev-vdW-DF2, 0.50 (55%) in r²SCAN+rVV10, 0.35 (39%) in optB88-vdW and 0.16 (18%) in RPBE. On average rev-vdW-DF2 put the 7 from the gas 0.56 eV (77%) too low, the 5 splittings on the surface 0.29 eV (31%) too low and the 3 recombinations 0.28 eV (22%) too high. In rev-vdW-DF2, 29 differences between them of over 0.2 eV (0.87 on average) were 58% off, and 86% had the right sign. So rev-vdW-DF2 missed our pass mark (0.2 eV and 25%, with differences under 50% off and 85% right in sign). RPBE met it. Trends between faces are barely tested. No measured case had a halogen, a precursor or a large ligand, or was on Mo or a silicide.", "A random 162 steps were searched again on PET-MAD alone, about three times as hard and from another seed. In rev-vdW-DF2 its top was over 0.1 eV lower (about 14% of a typical barrier) in 24, and that much higher in 11. Only 10 of the lower ones were converged saddles that lead to the products, and those were at most 0.5 eV lower.", "As a test of the program alone, VASP made r²SCAN+rVV10 single points on the same structures for 1099 steps of smaller fragments without spin. Its barriers differed from our DFT code's by a mean 0.004 eV (0.6% of their mean size), and by at most 0.03."], "outcome": "The top is a saddle that was converged on DFT's forces, with a negative curvature along its mode. DFT relaxations from its two sides gave the structures before and after it. Those could stop at 0.05 eV/Å, so either may be a shelf and no true minimum.", "top_above_the_reactants_eV": {"rev-vdW-DF2": 1.04, "r²SCAN+rVV10": 0.98, "optB88-vdW": 1.13, "RPBE": 1.24, "range": "0.26 eV, 24% of their mean size (0.15 eV without RPBE)"}, "reaction_energy_eV": {"rev-vdW-DF2": 0.09, "r²SCAN+rVV10": -0.06, "optB88-vdW": 0.2, "RPBE": 0.23, "range": "0.29 eV, 200% of their mean size (0.26 eV without RPBE)", "signs": "differ"}, "rates": {"about": "By transition-state theory, at kT/h over the highest in free energy of the top and the two sides, with no tunnelling, diffusion or count of equivalent paths. Where two fragments meet, a constant is per site, and is to be multiplied by both coverages. The adsorbate's atoms vibrate harmonically on a rigid slab, with imaginary modes and those under 50 cm⁻¹ raised to that, which understates the entropy of what is loosely bound.", "°C": [200, 300, 400], "forward": {"rev-vdW-DF2_zero_point_change_to_the_top_eV": -0.16, "rev-vdW-DF2_prefactor_over_the_top_at_300_°C_per_s": "4.2e+12", "log10_rate_constant_per_s": {"rev-vdW-DF2": [3.2, 4.9, 6.1], "r²SCAN+rVV10": [3.9, 5.5, 6.6], "optB88-vdW": [2.3, 4.1, 5.4], "RPBE": [1.0, 3.1, 4.6], "range": [2.9, 2.4, 2.0], "range_without_RPBE": [1.6, 1.4, 1.2]}}, "backward": {"rev-vdW-DF2_zero_point_change_to_the_top_eV": 0.0, "rev-vdW-DF2_prefactor_over_the_top_at_300_°C_per_s": "5.3e+12", "log10_rate_constant_per_s": {"rev-vdW-DF2": [2.5, 4.3, 5.6], "r²SCAN+rVV10": [1.6, 3.6, 5.0], "optB88-vdW": [2.7, 4.5, 5.7], "RPBE": [1.8, 3.8, 5.1], "range": [1.1, 0.9, 0.7], "range_without_RPBE": [1.1, 0.9, 0.7]}}}, "in_rev-vdW-DF2": {"apart": {"CH3C(C)NH2*": "C to 3 Co; C to 1 Co; N to 1 Co", "CH2C(C)NH2*": "C to 3 Co; C to 1 Co; C to 2 Co", "H*": "H to 3 Co"}, "along_the_path": {"before": {"eV_against_the_top_on_the_structures_mesh": -1.02, "parting_C3–H4_Å": 1.1, "bonded": "C to 3 Co; C to 1 Co; N to 1 Co"}, "top": {"eV_against_the_top_on_the_structures_mesh": 0.0, "parting_C3–H4_Å": 1.46, "bonded": "C to 3 Co; C to 1 Co (×2); H to 2 Co; N to 1 Co"}, "after": {"eV_against_the_top_on_the_structures_mesh": -0.28, "parting_C3–H4_Å": 2.2, "bonded": "C to 3 Co; C to 1 Co (×2); H to 3 Co; N to 1 Co"}}, "at_the_top": {"bonds_to_the_slab_Å": {"C1–Co(s)": [1.82, 1.87, 2.01], "C2–Co(s)": [2.01], "C3–Co(s)": [2.19], "H4–Co(s)": [1.66, 1.79], "N7–Co(s)": [2.16]}, "own_bonds_Å": {"C1–C2": 1.42, "C2–C3": 1.44, "C3–H5": 1.09, "C3–H6": 1.09, "C2–N7": 1.44, "N7–H8": 1.02, "N7–H9": 1.02}, "bader_charge_e": -0.61, "bader_charges_e": {"C1": -0.52, "C2": 0.21, "C3": -0.08, "H4": -0.09, "H5": 0.04, "H6": 0.07, "N7": -1.02, "H8": 0.39, "H9": 0.38}, "work_function_eV": {"clean": 5.21, "with_it": 3.89}, "d_band_centre_of_the_bonded_atoms_when_clean_eV": -1.39, "moment_of_the_cell_μB": {"clean": 106.89, "with_it": 104.37}, "largest_move_of_a_slab_atom_Å": 0.29, "wavenumbers_cm-1": "750i 135 168 229 275 326 379 418 475 516 578 610 809 892 906 1007 1081 1102 1262 1340 1407 1420 1548 3001 3082 3333 3433", "structure_Å": "C1 0.00 0.00 1.22; C2 0.45 1.07 2.04; C3 -0.49 2.09 2.41; H4 -1.18 2.68 1.26; H5 -0.11 2.99 2.90; H6 -1.44 1.73 2.82; N7 1.87 1.30 2.20; H8 2.37 0.43 2.43; H9 2.09 2.03 2.88; Co(s) -1.42 -0.50 0.10; Co(s) 1.16 -0.56 -0.07; Co(s) -0.21 1.76 0.27; Co(s) -1.42 3.89 -0.04; Co(s) 2.34 1.69 0.13"}}, "doubts": ["Some of these results are doubtful; see the notes after them."], "notes_on_the_results": {"doubts": ["The top had the program's warning on its electronic state: unconfirmed state."]}, "run_times": ["a search for a fragment's poses with the learned potential PET-MAD (73 atoms): 440 s on 16 vCPUs (Intel Xeon).", "a search for a step's saddles with the learned potential PET-MAD (73 atoms): 1,556 s on 16 vCPUs (AMD EPYC).", "rev-vdW-DF2 search for a saddle and its ends in our DFT code, with the learned potential PET-MAD choosing the steps, 2 runs (73 atoms): 1,362 to 2,703 s each on 16 vCPUs (Intel Xeon).", "rev-vdW-DF2 relaxation of a slab in our DFT code (64 atoms): 82 s on 16 vCPUs (Intel Xeon).", "rev-vdW-DF2 single point on a slab in our DFT code, with a search for lower electronic states, 3 runs (64 to 73 atoms): 138 to 294 s each on 16 vCPUs (AMD EPYC, Intel Xeon).", "r²SCAN+rVV10 single point on a slab in our DFT code, with a search for lower electronic states, 2 runs (64 to 73 atoms): 241 to 808 s each on 16 vCPUs (AMD EPYC, Intel Xeon).", "optB88-vdW single point on a slab in our DFT code, with a search for lower electronic states, 2 runs (64 to 73 atoms): 229 to 277 s each on 16 vCPUs (AMD EPYC, Intel Xeon).", "RPBE single point on a slab in our DFT code, with a search for lower electronic states, 2 runs (64 to 73 atoms): 124 to 462 s each on 16 vCPUs (AMD EPYC, Intel Xeon).", "searches for saddles and their ends with a learned potential, and not DFT (73 atoms): 17 s on one shared H100.", "rev-vdW-DF2 force constants of an adsorbate by finite differences in our DFT code, 2 runs (73 atoms): 641 to 891 s each on 16 vCPUs (AMD EPYC)."]}